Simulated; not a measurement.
{"formula": "Hf3Au4", "space_group": "I4/mmm", "property": "optical response and colour of a metal", "method": {"name": "r²SCAN", "program": "dft", "known_error": "In our tests on 21 metals, its reflectance near 633 nm missed the measured one by 4 percentage points in the median, but by 19 to 28 in copper, TiN and AuAl₂, and in an earlier test by 38 in VN."}, "notes": ["The spectrum is that of independent particles, without local fields or spin–orbit coupling. The free electrons' damping isn't calculated, but taken as 0.1 eV. The transitions between bands are smeared by 0.1 eV, and their lifetimes, which would smooth peaks and dips, are left out.", "A reflectance is a flat surface's at normal incidence, and the colour is that of its mirror reflection in daylight. They and ε are means over polarisations. The film is free-standing and has that mean ε, and the sunlight is AM1.5G. The sphere is far smaller than the wavelength, and a value for a range is a mean over photon energy.", "r²SCAN puts the filled d bands of Au too high, so any transitions from them begin too low, in a true metal by some tenths of an eV.", "The lowest plasmon is taken as the first energy at which ε₁ rises through zero with an ε₂ under 2, or under 5 if that zero is sharp. The strongest peak of energy loss can lie far higher. Over 8 eV ε₁ often grazes zero, so the plasmon can be many eV wide, and another zero could have counted. Its energy hasn't been tested against measurement."], "structure": {"cell": {"a": 3.512, "c": 21.419}, "sites": [["Hf", "2a", 0, 0, 0], ["Hf", "4e", 0, 0, 0.2934], ["Au", "4e", 0, 0, 0.1394], ["Au", "4e", 0, 0, 0.4322]], "relaxed_in": "r²SCAN", "starting_structure": "a calculated one from the Open Quantum Materials Database"}, "values": {"unscreened_plasma_energy_of_free_electrons_eV": 3.9, "least_unscreened_plasma_energy_over_polarisations_eV": 2.34, "polarisation_of_plasmon_and_onset": "across c", "lowest_plasmon_eV": 11.45, "interband_onset_eV": null, "reflectance_percent": {"450 nm": 51, "550 nm": 46, "633 nm": 48, "650 nm": 49}, "permittivity_at_633_nm": {"ε1": 8.4, "ε2": 19}, "interband_ε2": {"0.5 eV": 19, "0.75 eV": 19, "1 eV": 14, "1.25 eV": 14, "1.5 eV": 20, "2 eV": 19, "3 eV": 18, "5 eV": 11}, "colour_CIELAB": {"L*": 75, "a*": 1, "b*": -3, "C*": 4}, "sunlight_absorbed_by_an_opaque_piece_percent": 50, "daylight_through_a_10_nm_film_percent": 24, "width_of_hyperbolic_range_eV": 0.0, "absorption_of_a_small_sphere_in_water_um2_per_um3": {"400 to 700 nm": 11, "700 to 1350 nm": 5.2}, "mean_interband_ε2_from_800_to_2500_nm": 17}, "ground_state": {"method": "r²SCAN", "program": "dft", "energy_above_hull_meV_per_atom": 0, "magnetic_order": "none"}, "notes_on_the_results": {"notes": ["The free electrons' plasma energy is 3.90 eV (4.5 across c and 2.3 along c). The plasmon is given for light polarised across c, where the crystal conducts best. That polarisation's ε₁ first rises through zero at 1.11 eV, but with an ε₂ of 15 that is too damped to count as a plasmon. The lowest zero that is sharp, or has little loss, is the plasmon at 11.45 eV.", "Up to 8 eV, the mean ε₂ of the transitions between bands has local peaks of 21 at 1.6 eV, 21 at 2.6 eV and 12 at 5.2 eV. For light polarised across c, the ε₂ of the transitions between bands is already over 1 at 0.3 eV, the lowest energy that is looked at, so no onset is given. A clear window, in which it stays under 1 just above the plasmon, is looked for only where the plasmon lies under 5 eV.", "Between 0.5 and 5 eV, a small sphere of it in water absorbs with its most prominent peak at 4.11 eV, where its cross-section for each volume is 42 μm² per μm³ and ε is −1.4 + 7.0i for the polarisation that absorbs most. The sphere's plasmon needs ε₁ near −3.5 and a small ε₂.", "From 0.58 eV to 1.10 eV, ε₁ is negative for one polarisation and positive for another, and that is the widest of several such stretches. But to count as hyperbolic it has to be larger in size than ε₂ in both, and no such range is 0.05 eV wide. Within that stretch it comes nearest at 0.80 eV, where ε is −10 + 23i across c and 8.0 + 17i along c."]}, "run_times": {"this_property": ["r²SCAN single point with independent-particle optics (7 atoms, 576 k-points, 132 bands, k·p interpolation between the k-points): 90 s on 4 vCPUs (AMD EPYC)."]}}